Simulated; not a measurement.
{"material": "P6₃/mmc C(0001) on I4/mcm Hf₂Ge(101)", "family": "joints between two conductors", "design": {"substrate": "Hf2Ge", "film": "C P6_3/mmc", "fit": 1}, "method": "One abrupt interface between two stoichiometric slabs in vacuum, at 0 K, with the film strained to the substrate. Indices are on the axes of each space group's standard setting. Each crystal was relaxed beforehand in r²SCAN+rVV10 in VASP. The learned potential PET-MAD ranked its faces and endings, and with D3 chose the arrangement, and but for magnetic metals and some other magnets set the film's thinning and inner displacements and each slab's far face, which DFT holds as they are. r²SCAN+rVV10 in our DFT code (PAW, 480 eV, dipole correction) relaxed up to 6 Å on each side of the interface, and the same atoms of each slab alone, for up to three pairs of endings. The values are those of the pair with the highest work of separation less the cost of its two cuts, which is the potential's less what the bare slabs gain in DFT.", "check_against_measurements": {"summary": "The works were compared with published values for 30 pairs. The 6 pairs of solid elements, whose values rest on estimated surface energies, were 0.27 J/m² off (root mean square), but the 24 of a metal on a carbide, nitride or boride, mostly measured as liquid drops and then raised by 28% (the median by which the solid metals' calculated surface energies exceed their liquids' measured surface tensions), were 1.3 J/m² too high on average, and their differences hardly beat predicting none (1.15 against 1.26 J/m²). The work functions of 41 faces, nearly all of elements, were 0.31 eV off, and 0.11 eV too low on average. Works between other compounds, and the distance, are unchecked. About a fifth of the library was added after this comparison: most of its magnets, ordered alloys and semimetals, every crystal of over 24 atoms, and those with Pr, Nd or a noble gas.", "properties": {"work of separation": {"bar": "missed, with an error in a change of 1.18 J/m², against a bar of 0.45 and 1.44 for predicting no change", "least_change_taken_as_resolved": "1.45 J/m²"}, "contact potential": {"bar": "missed, with an error in a change of 0.41 eV, against a bar of 0.30 and 0.82 for predicting no change", "least_change_taken_as_resolved": "0.45 eV"}}}, "warnings": ["Nothing tests how far the two crystals would react in time, or whether this interface could be grown. Other faces, endings or oxygen contents can give very different values."], "caution": "Some of these results are doubtful; see the notes after them.", "substrate": {"formula": "Hf2Ge", "space_group": "I4/mcm", "lattice_lengths_A": [6.576, 6.576, 5.258], "face": "(101)", "cells_in_the_ending": 1, "outer_planes_before_relaxing": "Hf, Ge at 0.4 Å, Hf at 0.8 Å, Hf at 2.1 Å", "on_the_relaxed_bare_face": "each element's outermost atom lies at a depth of 0.0 Å for Hf and 0.0 Å for Ge", "bare_work_function_eV": 3.58}, "film": {"formula": "C", "space_group": "P6_3/mmc", "lattice_lengths_A": [2.456, 2.456, 6.64], "face": "(0001)", "cells_in_the_ending": 1, "outer_planes_before_relaxing": "C₂, C₂ at 3.3 Å", "note": "The lattice lengths are the unstrained crystal's, and the bare levels the strained film's.", "bare_work_function_eV": 4.26}, "fit": "16 cells of C(0001) on 3 of Hf₂Ge(101), with [10-10] along [10-1], in 83.0 Å² and 182 atoms; the film is strained by +0.4% and −1.0% in the plane and +0.2% along its normal", "values": {"work_of_separation_J_per_m2": 0.75, "shortest_distance_across_A": 2.46, "contact_potential_eV": 0.69}, "standard_errors": {"contact_potential_eV": 0.14}, "definitions": {"work_of_separation_J_per_m2": "The energy to part the interface into two relaxed slabs, with the film still strained.", "shortest_distance_across_A": "The shortest distance between an atom of the substrate and one of the film.", "contact_potential_eV": "The film's work function less the substrate's, on the bare faces that join.", "standard_errors": "Rough allowances for tied endings, a field in a slab, charge in r²SCAN's bands or a semimetal's gap on the k-mesh. They aren't statistical, and leave out the method's own error."}, "search": ["the learned potential PET-MAD, with D3's dispersion, relaxed 32 placings, and has a work of separation of 0.58 J/m² for this one", "Hf₂Ge ends, before relaxing and in one cell of its face, in Hf, Ge at 0.4 Å, Hf at 0.8 Å, Hf at 2.1 Å", "C ends, before relaxing and in one cell of its face, in C₂, C₂ at 3.3 Å"], "other_endings": [], "bonding": "shortest distance across 2.46 Å (C–Hf, the film's atom first); contacts within 1.17 times their covalent radii and 0.7 Å of both atoms' shortest: C–Hf 19.3 per nm² at 2.46–2.89 Å", "structure": {"cell_A": [[6.635, 5.182, 0.0], [-9.389, 5.182, 0.0], [0.0, 0.0, 38.4]], "symbols": "Hf Ge Hf Hf Ge Hf Hf Ge Hf Hf Ge Hf Hf Ge Hf Hf Ge Hf Hf Ge Hf Hf Ge Hf Hf Ge Hf Hf Ge Hf Hf Ge Hf Hf Ge Hf Hf Ge Hf Hf Ge Hf Hf Ge Hf Hf Ge Hf Hf Ge Hf Hf Ge Hf C C C C C C C C C C C C C C C C C C C C C C C C C C C C C C C C C C C C C C C C C C C C C C C C C C C C C C C C C C C C C C C C C C C C C C C C C C C C C C C C C C C C C C C C C C C C C C C C C C C C C C C C C C C C C C C C C C C C C C C C C C C C C C C C", "substrate_atoms": 54, "positions_from_the_learned_potential_A": [[-4.88, 3.14, 7.41], [-3.62, 5.62, 7.47], [-0.99, 6.29, 8.13], [-0.9, 8.94, 9.27], [-4.84, 4.58, 9.72], [-3.43, 6.97, 10.07], [-0.93, 6.32, 11.37], [-6.15, 3.54, 11.75], [-2.19, 9.51, 12.15], [-3.47, 6.93, 13.4], [-0.8, 7.72, 13.81], [-6.03, 4.93, 14.18], [-2.22, 9.48, 15.49], [-2.13, 6.7, 15.87], [0.57, 7.47, 16.27], [-6.06, 4.97, 17.44], [-3.39, 5.73, 17.96], [-1.96, 8.11, 18.32], [-3.58, 8.32, 7.41], [0.43, 0.43, 7.47], [-6.33, 6.29, 8.13], [3.15, 3.76, 9.27], [5.84, 4.58, 9.72], [0.62, 1.79, 10.07], [-6.27, 6.32, 11.37], [-4.86, 8.72, 11.75], [1.86, 4.33, 12.15], [0.58, 1.75, 13.39], [3.24, 2.53, 13.81], [4.66, 4.93, 14.18], [1.82, 4.29, 15.5], [1.92, 1.51, 15.85], [-4.77, 7.47, 16.25], [4.63, 4.94, 17.44], [0.63, 0.55, 17.93], [2.19, 2.85, 18.32], [0.47, 3.14, 7.41], [1.72, 5.62, 7.47], [4.35, 6.29, 8.13], [-2.19, 3.76, 9.27], [0.5, 4.58, 9.72], [1.91, 6.97, 10.07], [4.41, 6.32, 11.37], [-0.81, 3.54, 11.75], [-3.48, 4.33, 12.15], [1.87, 6.93, 13.39], [-2.1, 2.53, 13.81], [-0.68, 4.93, 14.18], [-3.52, 4.3, 15.49], [3.21, 6.67, 15.85], [-0.73, 2.28, 16.24], [-0.69, 4.95, 17.4], [1.95, 5.67, 17.96], [-3.37, 2.95, 18.22], [-2.6, 4.74, 30.99], [-1.29, 4.2, 30.99], [-2.56, 4.76, 27.49], [-2.36, 3.35, 27.48], [-2.62, 4.76, 24.04], [-1.31, 4.22, 24.04], [-2.66, 4.77, 20.77], [-2.44, 3.37, 20.67], [-0.18, 5.07, 30.99], [1.13, 4.52, 30.99], [-0.15, 5.08, 27.49], [0.06, 3.68, 27.48], [-0.2, 5.09, 24.04], [1.11, 4.55, 24.04], [-0.24, 5.09, 20.76], [-0.03, 3.69, 20.74], [0.72, 7.33, 30.99], [2.03, 6.79, 30.99], [0.75, 7.35, 27.49], [0.96, 5.94, 27.48], [0.7, 7.36, 24.03], [2.0, 6.81, 24.03], [0.67, 7.35, 20.65], [0.87, 5.96, 20.77], [-3.5, 2.47, 30.99], [-2.19, 1.93, 30.99], [-3.46, 2.49, 27.49], [3.38, 6.27, 27.48], [-3.52, 2.5, 24.03], [-2.21, 1.96, 24.03], [-3.55, 2.49, 20.68], [3.29, 6.27, 20.71], [-1.08, 2.8, 30.99], [0.23, 2.26, 30.99], [-1.05, 2.81, 27.49], [-0.84, 1.41, 27.48], [-1.1, 2.82, 24.04], [0.21, 2.28, 24.03], [-1.13, 2.82, 20.73], [-0.93, 1.42, 20.7], [1.34, 3.12, 30.99], [2.65, 2.58, 30.99], [1.37, 3.14, 27.49], [1.58, 1.73, 27.48], [1.32, 3.14, 24.03], [2.62, 2.6, 24.02], [1.27, 3.15, 20.67], [1.49, 1.74, 20.61], [3.75, 3.45, 30.99], [-4.32, 8.09, 30.99], [3.79, 3.46, 27.49], [-5.39, 7.24, 27.48], [3.73, 3.47, 24.02], [-4.35, 8.11, 24.01], [3.69, 3.47, 20.51], [-5.48, 7.25, 20.55], [2.24, 5.39, 30.99], [3.55, 4.85, 30.99], [2.27, 5.4, 27.49], [2.48, 4.0, 27.48], [2.22, 5.41, 24.04], [3.53, 4.87, 24.02], [2.18, 5.42, 20.77], [2.38, 4.02, 20.65], [4.65, 5.71, 30.99], [5.96, 5.17, 30.99], [4.69, 5.73, 27.49], [4.9, 4.33, 27.48], [4.64, 5.74, 24.02], [5.95, 5.19, 24.02], [4.6, 5.73, 20.62], [4.81, 4.35, 20.5], [0.44, 0.85, 30.99], [-7.64, 5.5, 30.99], [0.47, 0.87, 27.49], [-2.07, 9.83, 27.48], [0.42, 0.88, 24.02], [-7.66, 5.52, 24.01], [0.37, 0.88, 20.7], [-2.16, 9.84, 20.6], [-6.53, 6.36, 30.99], [-5.22, 5.82, 30.99], [-6.5, 6.37, 27.49], [-6.29, 4.97, 27.48], [-6.55, 6.38, 24.01], [-5.25, 5.84, 24.01], [-6.58, 6.39, 20.5], [-6.37, 4.98, 20.47], [-4.12, 6.68, 30.99], [-2.81, 6.14, 30.99], [-4.08, 6.7, 27.49], [-3.87, 5.3, 27.48], [-4.14, 6.71, 24.01], [-2.83, 6.17, 24.03], [-4.18, 6.71, 20.66], [-3.97, 5.32, 20.73], [-3.22, 8.95, 30.99], [-1.91, 8.41, 30.99], [-3.18, 8.97, 27.49], [-2.97, 7.56, 27.48], [-3.24, 8.98, 24.01], [-1.93, 8.43, 24.02], [-3.27, 8.98, 20.52], [-3.07, 7.57, 20.62], [-0.8, 9.28, 30.99], [-6.12, 3.55, 30.99], [-7.4, 4.11, 27.49], [-0.56, 7.89, 27.48], [-7.46, 4.12, 24.02], [-6.15, 3.58, 24.02], [-0.85, 9.3, 20.5], [-0.64, 7.89, 20.58], [-5.02, 4.42, 30.99], [-3.71, 3.88, 30.99], [-4.98, 4.43, 27.49], [-4.77, 3.03, 27.48], [-5.04, 4.44, 24.02], [-3.73, 3.9, 24.03], [-5.07, 4.45, 20.58], [-4.86, 3.04, 20.6], [-1.7, 7.01, 30.99], [-0.39, 6.47, 30.99], [-1.66, 7.02, 27.49], [-1.46, 5.62, 27.48], [-1.72, 7.03, 24.03], [-0.41, 6.49, 24.03], [-1.75, 7.03, 20.67], [-1.55, 5.62, 20.77]], "relaxed_positions_A": [[-4.88, 3.14, 7.41], [-3.62, 5.62, 7.47], [-0.99, 6.29, 8.13], [-0.9, 8.94, 9.27], [-4.84, 4.58, 9.72], [-3.43, 6.97, 10.07], [-0.93, 6.32, 11.37], [-6.15, 3.54, 11.75], [-2.19, 9.51, 12.15], [-3.47, 6.93, 13.42], [-0.81, 7.7, 13.82], [-6.05, 4.92, 14.22], [-2.25, 9.44, 15.49], [-2.14, 6.67, 15.89], [0.54, 7.46, 16.29], [-6.09, 4.92, 17.52], [-3.42, 5.71, 17.85], [-1.98, 8.13, 18.4], [-3.58, 8.32, 7.41], [0.43, 0.43, 7.47], [-6.33, 6.29, 8.13], [3.15, 3.76, 9.27], [5.84, 4.58, 9.72], [0.62, 1.79, 10.07], [-6.27, 6.32, 11.37], [-4.86, 8.72, 11.75], [1.86, 4.33, 12.15], [0.57, 1.74, 13.42], [3.24, 2.51, 13.81], [4.64, 4.93, 14.2], [1.8, 4.24, 15.5], [1.91, 1.49, 15.88], [-4.79, 7.47, 16.25], [4.62, 4.91, 17.53], [0.61, 0.56, 17.87], [2.31, 2.76, 18.41], [0.47, 3.14, 7.41], [1.72, 5.62, 7.47], [4.35, 6.29, 8.13], [-2.19, 3.76, 9.27], [0.5, 4.58, 9.72], [1.91, 6.97, 10.07], [4.41, 6.32, 11.37], [-0.81, 3.54, 11.75], [-3.48, 4.33, 12.15], [1.86, 6.93, 13.42], [-2.11, 2.52, 13.82], [-0.7, 4.93, 14.21], [-3.55, 4.24, 15.5], [3.18, 6.64, 15.88], [-0.78, 2.29, 16.26], [-0.74, 4.92, 17.5], [1.92, 5.6, 17.91], [-3.3, 2.88, 18.3], [-2.54, 4.85, 30.83], [-1.23, 4.3, 30.83], [-2.5, 4.86, 27.33], [-2.29, 3.46, 27.33], [-2.64, 4.76, 23.96], [-1.33, 4.22, 23.97], [-2.62, 4.66, 20.7], [-2.4, 3.26, 20.69], [-0.12, 5.17, 30.83], [1.19, 4.63, 30.83], [-0.08, 5.18, 27.33], [0.12, 3.78, 27.33], [-0.22, 5.08, 23.97], [1.09, 4.54, 23.97], [-0.2, 4.98, 20.74], [0.02, 3.58, 20.72], [0.78, 7.44, 30.83], [2.09, 6.9, 30.83], [0.82, 7.45, 27.33], [1.02, 6.05, 27.33], [0.68, 7.35, 23.95], [1.99, 6.81, 23.96], [0.7, 7.25, 20.66], [0.91, 5.86, 20.77], [-3.44, 2.58, 30.83], [-2.13, 2.04, 30.83], [-3.4, 2.59, 27.33], [3.44, 6.37, 27.33], [-3.54, 2.49, 23.96], [-2.23, 1.95, 23.96], [-3.52, 2.38, 20.7], [3.33, 6.17, 20.72], [-1.02, 2.9, 30.83], [0.29, 2.36, 30.83], [-0.98, 2.92, 27.33], [-0.78, 1.51, 27.33], [-1.12, 2.81, 23.96], [0.2, 2.27, 23.95], [-1.09, 2.71, 20.71], [-0.88, 1.32, 20.68], [1.4, 3.23, 30.83], [2.71, 2.68, 30.83], [1.43, 3.24, 27.33], [1.64, 1.84, 27.33], [1.3, 3.14, 23.95], [2.61, 2.6, 23.94], [1.32, 3.04, 20.69], [1.53, 1.64, 20.6], [3.82, 3.55, 30.83], [-4.26, 8.19, 30.83], [3.85, 3.56, 27.33], [-5.33, 7.34, 27.33], [3.72, 3.46, 23.94], [-4.36, 8.1, 23.93], [3.73, 3.37, 20.49], [-5.44, 7.15, 20.51], [2.3, 5.49, 30.83], [3.61, 4.95, 30.83], [2.33, 5.51, 27.33], [2.54, 4.11, 27.33], [2.2, 5.4, 23.97], [3.51, 4.86, 23.95], [2.22, 5.32, 20.78], [2.43, 3.92, 20.68], [4.72, 5.82, 30.83], [6.03, 5.28, 30.83], [4.75, 5.83, 27.33], [4.96, 4.43, 27.33], [4.62, 5.73, 23.95], [5.93, 5.19, 23.94], [4.65, 5.63, 20.6], [4.85, 4.25, 20.46], [0.5, 0.96, 30.83], [-7.58, 5.6, 30.83], [0.53, 0.97, 27.33], [-2.01, 9.94, 27.33], [0.4, 0.87, 23.94], [-7.68, 5.51, 23.92], [0.42, 0.77, 20.61], [-2.12, 9.74, 20.52], [-6.47, 6.46, 30.83], [-5.16, 5.92, 30.83], [-6.44, 6.48, 27.33], [-6.23, 5.08, 27.33], [-6.57, 6.38, 23.93], [-5.26, 5.83, 23.93], [-6.54, 6.28, 20.45], [-6.33, 4.87, 20.4], [-4.06, 6.79, 30.83], [-2.75, 6.25, 30.83], [-4.02, 6.8, 27.33], [-3.81, 5.4, 27.33], [-4.16, 6.7, 23.93], [-2.85, 6.16, 23.95], [-4.14, 6.6, 20.61], [-3.93, 5.22, 20.66], [-3.16, 9.06, 30.83], [-1.85, 8.51, 30.83], [-3.12, 9.07, 27.33], [-2.91, 7.67, 27.33], [-3.26, 8.97, 23.93], [-1.95, 8.43, 23.93], [-3.23, 8.86, 20.48], [-3.02, 7.46, 20.58], [-0.74, 9.38, 30.83], [-6.06, 3.66, 30.83], [-7.34, 4.21, 27.33], [-0.49, 7.99, 27.33], [-7.47, 4.11, 23.92], [-6.16, 3.57, 23.93], [-0.81, 9.18, 20.43], [-0.6, 7.78, 20.56], [-4.96, 4.52, 30.83], [-3.65, 3.98, 30.83], [-4.92, 4.54, 27.33], [-4.71, 3.13, 27.33], [-5.05, 4.43, 23.93], [-3.74, 3.89, 23.96], [-5.03, 4.34, 20.51], [-4.82, 2.93, 20.61], [-1.64, 7.11, 30.83], [-0.33, 6.57, 30.83], [-1.6, 7.13, 27.33], [-1.39, 5.73, 27.33], [-1.74, 7.03, 23.95], [-0.43, 6.49, 23.96], [-1.71, 6.91, 20.64], [-1.5, 5.51, 20.71]], "largest_force_eV_per_A": 0.224}, "notes_on_the_results": {"warnings": ["C has few states at its Fermi level, which its faces, strain or doping can therefore move, and it's calculated without spin–orbit coupling. On this k-mesh its slab shows a gap of 0.27 eV, within which that level is unsure, and the standard errors allow half of it."]}, "run_times": ["structure search with the learned potential PET-MAD and D3 (182 atoms): 787 s on 16 vCPUs (AMD EPYC).", "r²SCAN+rVV10 relaxation of a slab in our DFT code, 3 runs (54 to 182 atoms): 70 to 754 s each on 16 vCPUs (AMD EPYC).", "r²SCAN+rVV10 single point of a slab in our DFT code (182 atoms): 756 s on 60 vCPUs (Intel Xeon).", "r²SCAN+rVV10 single point of a slab in our DFT code, 2 runs (54 to 128 atoms): 169 to 298 s each on 16 vCPUs (AMD EPYC, Intel Xeon)."]}